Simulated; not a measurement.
{"formula": "C12H11IO", "space_group": "P-1", "property": "orbital make-up of the electronic states", "method": {"name": "r²SCAN+rVV10, with Löwdin's projections of the states", "program": "our DFT code", "known_error": "In our tests on 61 crystals, our DFT code and VASP agreed within 0.05 eV on a centre and 1 point on a share nine times in ten, but another choice of orbitals often changes a share by 10 to 60% of itself, and typically moves a centre by 0.1 eV, or by 0.3 for an early metal's d and 0.7 for a metal's p."}, "notes": ["Our DFT code projects the states on free atoms' orbitals, made orthogonal by Löwdin's method, and our own script averages over energy, so counts and shares are approximate.", "A shell's centre is the mean energy of the middle 80% of its filled states, over all its element's atoms, and its marks are the means around their 10% and 90% points. Its count includes its share of the bonds, so a formally empty shell has one too.", "What a shell has below the lowest energy that is counted, as in the 2s bands of N, O and F, is left out, so its count can be short.", "Energies are from the valence-band top, and states are counted down to −12 eV. A shell may have gaps between its marks, so its centre is a mean and needn't be a level. Weight in a distant band can pull a mark far out, and the centre too.", "The shares of the highest filled and the lowest empty state are means over any states that are degenerate with them. Those within 0.3 eV can differ, since a flatter band nearby can outweigh that state.", "The rest of the states lies in shells that aren't named, such as most elements' outer s, or in no orbital, as between the atoms.", "These states are calculated without spin–orbit coupling, which would split I 5p.", "The remaining notes are on the crystal's structure and ground state.", "In a crystal of molecules, the gap in r²SCAN+rVV10 was typically 35 to 45% narrower than by G₀W₀ in our tests."], "structure": {"cell": {"a": 6.538, "b": 8.521, "c": 9.637, "alpha": 108.2, "beta": 89.8, "gamma": 95.89}, "sites": [["C", "2i", 0.0265, 0.3881, 0.1621], ["C", "2i", 0.011, 0.6753, 0.7101], ["C", "2i", 0.0549, 0.1892, 0.4655], ["C", "2i", 0.1058, 0.8242, 0.0415], ["C", "2i", 0.1171, 0.2369, 0.3451], ["C", "2i", 0.1324, 0.7697, 0.4708], ["C", "2i", 0.1849, 0.5601, 0.8681], ["C", "2i", 0.1988, 0.6349, 0.6479], ["C", "2i", 0.2607, 0.6819, 0.527], ["C", "2i", 0.2677, 0.7067, 0.9974], ["C", "2i", 0.3086, 0.5407, 0.728], ["C", "2i", 0.4562, 0.726, 0.0546], ["H", "2i", 0.0789, 0.8659, 0.1588], ["H", "2i", 0.1517, 0.4894, 0.1854], ["H", "2i", 0.1519, 0.1198, 0.5102], ["H", "2i", 0.1494, 0.9353, 0.0082], ["H", "2i", 0.1807, 0.8087, 0.3777], ["H", "2i", 0.1685, 0.446, 0.8981], ["H", "2i", 0.2613, 0.2035, 0.2938], ["H", "2i", 0.3024, 0.4094, 0.6632], ["H", "2i", 0.4073, 0.6525, 0.4777], ["H", "2i", 0.4288, 0.358, 0.9873], ["H", "2i", 0.4708, 0.588, 0.7522], ["O", "2i", 0.08, 0.2653, 0.0317], ["I", "2i", 0.4282, 0.067, 0.7719]], "relaxed_in": "r²SCAN+rVV10", "starting_structure": "a measured one from the Crystallography Open Database"}, "values": {"filled_shells": {"C 2p": {"electrons_per_atom": 2.8, "centre_eV": -4.57, "lower_mark_eV": -8.9, "upper_mark_eV": -0.9}, "H 1s": {"electrons_per_atom": 0.7, "centre_eV": -5.43, "lower_mark_eV": -9.3, "upper_mark_eV": -2.1}, "O 2p": {"electrons_per_atom": 4.3, "centre_eV": -3.55, "lower_mark_eV": -7.8, "upper_mark_eV": -0.6}, "I 5p": {"electrons_per_atom": 4.9, "centre_eV": -1.45, "lower_mark_eV": -4.2, "upper_mark_eV": -0.1}}, "shares_within_0.3_eV_of_the_valence_band_top_percent": {"C 2p": 48, "I 5p": 40, "H 1s": 6, "O 2p": 4, "the rest": 1}, "shares_within_0.3_eV_of_the_conduction_band_bottom_percent": {"C 2p": 76, "H 1s": 6, "I 5p": 5, "O 2p": 1, "the rest": 12}, "shares_of_the_highest_filled_state_percent": {"C 2p": 53, "I 5p": 38, "H 1s": 7, "O 2p": 2, "the rest": 1}, "shares_of_the_lowest_empty_state_percent": {"C 2p": 74, "H 1s": 7, "I 5p": 6, "O 2p": 1, "the rest": 13}}, "ground_state": {"method": "r²SCAN+rVV10", "program": "our DFT code", "energy_above_hull_meV_per_atom": 206, "magnetic_order": "none"}, "notes_on_the_results": {"notes": ["The remaining notes are on the crystal's structure and ground state.", "Its volume ends 7% smaller than in the measured structure from which it began. The calculation leaves out thermal and zero-point expansion."]}, "run_times": {"this_property": ["Our DFT code, r²SCAN+rVV10 single point with density of states (50 atoms, 36 k-points, 378-point k-mesh for the density of states): 68 s on 16 vCPUs (AMD EPYC)."]}}